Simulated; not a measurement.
{"formula": "VCo3", "space_group": "P6_3/mmc", "property": "relaxed structure and formation energy", "method": {"name": "r²SCAN", "program": "dft", "known_error": "On magnetic metals in our tests, it missed measured formation enthalpies by 0.08 eV per atom and volumes by 2% on average. Its competing phases and elements may have used one too. Put on one zero, their energies agreed within 0.13 meV per atom in nine of ten, but about one magnetic run in fifty ended in another state."}, "notes": ["A learned potential took the relaxation's first steps, and DFT finished it. No distortion of lower symmetry was looked for, except any that an order of spins or orbitals brings, so the crystal may be unstable against one.", "The hull is built from a list of measured and predicted phases of these elements, in the same method. Most of those were relaxed by a learned potential and then loosely by DFT, which in a few left the potential's cell as it was.", "In our tests the cohesive energies of 22 transition metals missed by 0.4 eV per atom on average, and a compound carries its elements' errors in proportion.", "The states at the Fermi level are averaged over about 0.1 eV.", "A label such as V1 counts that element's sites, in the structure's order.", "The formation energy is relative to bcc V and ferromagnetic fcc Co (lower in r²SCAN than its usual form).", "The relaxed crystal is itself among the listed phases, one from the Materials Project.", "r²SCAN puts the magnetic metals Cr, Fe and Co too low in energy beside many of their compounds, so one that has been made can seem unstable, most of all where that element is among its competing phases. In our tests, the formation energies of CoSb, Co₂P, Zr₂Co, HfCo₂, FeGe, FeSi and Cr₃Si lay about 0.1 to 0.2 eV per atom above measured ones, but those of Pt's alloys with Cr or Fe (CrPt₃, FePt, FePt₃ and Fe₃Pt) lay about as far below.", "r²SCAN can give a metal moments that are too large, or that the real one lacks, and can choose the wrong order."], "values": {"formation_energy_eV_per_atom": -0.042, "energy_above_hull_meV_per_atom": 35, "cohesive_energy_eV_per_atom": 4.76, "band_gap_eV": 0.0, "states_at_fermi_level_per_eV_per_atom": 0.73, "unenhanced_sommerfeld_coefficient_mJ_per_K2_per_mol_of_atoms": 1.72, "density_g_per_cm3": 8.71, "volume_Å3_per_atom": 10.85, "magnetic_order": "ferrimagnetic", "kind_of_order_is_decided_in_this_method": true, "net_moment_μB_per_formula_unit": 1.88, "dimensions_of_bonding": 3, "is_polar": false, "nearest_neighbours_Å": {"Co–Co": 2.43, "V–Co": 2.45}, "neighbours": {"V1": "12 Co at 2.49 Å [anticuboctahedron]", "V2": "12 Co (3 at 2.45, 6 at 2.49 and 3 at 2.53 Å) [cuboctahedron]", "Co1": "8 Co (2 at 2.43, 4 at 2.48 and 2 at 2.55 Å) and 4 V (2 at 2.45 and 2 at 2.49 Å) [anticuboctahedron]", "Co2": "8 Co (2 at 2.47, 2 at 2.48 and 4 at 2.49 Å) and 4 V (3 at 2.49 and 1 at 2.53 Å) [cuboctahedron]"}, "shortest_distances_of_other_pairs_Å": {"V–V": 3.48}, "lowest_mixture_of_other_formulas": [{"formula": "VCo", "space_group": "Pm-3m", "share_of_atoms": 0.5, "formation_energy_eV_per_atom": -0.155, "structure_is_from": "the Materials Project"}, {"formula": "Co", "share_of_atoms": 0.5}], "energy_above_that_mixture_meV_per_atom": 35}, "measured": ["Measured on VCo3 (P6/mmm): volume 11.21 Å³/atom (diffraction)."], "structure": {"cell": {"a": 4.978, "c": 12.136}, "sites": [["V", "2b", 0, 0, 0.25], ["V", "4f", "1/3", "2/3", 0.089], ["Co", "6h", 0.5042, 0.0084, 0.25], ["Co", "12k", 0.1664, 0.3328, 0.5827]], "relaxed_in": "r²SCAN", "before_relaxation": {"source": "a calculated one from the Materials Project", "space_group": "P6_3/mmc", "cell": {"a": 4.924, "c": 12.012}, "sites": [["V", "2b", 0, 0, 0.25], ["V", "4f", "1/3", "2/3", 0.089], ["Co", "6h", 0.5047, 0.0094, 0.25], ["Co", "12k", 0.1662, 0.3324, 0.5825]]}}, "notes_on_the_results": {"notes": ["Another structure of this formula, one built by analogy with a form of TaCo₃, in space group R-3m, is level with the crystal, and has nearly the same volume."]}, "run_times": {"relaxation_and_ground_state": ["r²SCAN single point (24 atoms, 50 k-points, spin-polarised): 73 s on 4 vCPUs (AMD EPYC).", "r²SCAN single point, 56 runs (spin-polarised, light settings): from 2.5 min to 50 min (both of those: 24 atoms, 256 k-points) on 32 vCPUs, summing to 11 h.", "r²SCAN single point, 26 runs (24 atoms, 256 k-points, spin-polarised, light settings): 35 s to 15 min each on 16 vCPUs (AMD EPYC), summing to 83 min.", "r²SCAN relaxation, 3 runs (spin-polarised): from 27 s (24 atoms, 192 k-points, 5 steps) to 80 s (48 atoms, 128 k-points, 6 steps) on 16 vCPUs (AMD EPYC), summing to 2.7 min.", "r²SCAN single point (24 atoms, 256 k-points, light settings): 25 s on 4 vCPUs (AMD EPYC).", "r²SCAN single point, 6 runs (spin-polarised): from 16 s (24 atoms, 256 k-points, light settings) to 62 s (48 atoms, 200 k-points) on 16 vCPUs (AMD EPYC), summing to 3.4 min.", "r²SCAN single point, with its SCF unconverged, 38 runs (spin-polarised, light settings): from 4.3 min (48 atoms, 128 k-points) to 19 min (24 atoms, 256 k-points) on 16 vCPUs (AMD EPYC), summing to 6.4 h.", "r²SCAN single point with band energies (24 atoms, 400 k-points, bands at 104 k-points, spin-polarised): 64 s on 16 vCPUs (AMD EPYC).", "Together these used 483 vCPU-hours."]}}